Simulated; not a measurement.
{"formula": "Ba2HfS4", "space_group": "I4/mmm", "property": "infrared spectrum", "method": {"name": "r²SCAN+rVV10, from the harmonic vibrations at Γ and the Born charges, with the response to a field in r²SCAN", "program": "dft", "known_error": "In our tests of r²SCAN on 200 measured infrared and Raman lines of 41 crystals, half of the frequencies were within 1.6% and nine in ten within 7%, soft ones worst, but no intensity was compared with a measurement."}, "notes": ["By symmetry, the optical modes are 2A1g + 2Eg, seen in Raman spectra alone; 3A2u + 4Eu, seen in infrared spectra alone; and B2u, seen in neither.", "The lines are at their harmonic, transverse frequencies. Stability away from Γ wasn't calculated. Only some are described one by one, mostly the strongest. Intensities are areas, averaged over directions and for a mole of the formula as it's written. A relative one has the largest as 100, and is null where symmetry forbids the line. Brackets give the direction of the field that is absorbed. Only the main shares of the kinetic energy are given. A line with no motion named may still stretch bonds.", "The values leave out spin–orbit coupling.", "The remaining notes are on the crystal's structure and ground state.", "The gap in r²SCAN+rVV10 is typically 20 to 30% too narrow, by our tests."], "values": {"infrared_active_lines": 7, "strongest_line_cm-1": 370, "its_intensity_km_per_mol": 1603, "total_intensity_km_per_mol": 5069, "highest_polar_longitudinal_frequency_cm-1": 427, "lines": [{"frequency_cm-1": 61, "symmetry": "Eg", "relative_intensity": null, "raman_active": true, "kinetic_energy": "Ba 100%"}, {"frequency_cm-1": 64, "symmetry": "Eu (⊥ c)", "relative_intensity": 6, "raman_active": false, "kinetic_energy": "Ba 45%, Hf 34%, S 21%"}, {"frequency_cm-1": 90, "symmetry": "Eu (⊥ c)", "relative_intensity": 62, "raman_active": false, "kinetic_energy": "S 71%, Hf 29%"}, {"frequency_cm-1": 131, "symmetry": "Eu (⊥ c)", "relative_intensity": 62, "raman_active": false, "kinetic_energy": "S 91%"}, {"frequency_cm-1": 159, "symmetry": "A2u (∥ c)", "relative_intensity": 48, "raman_active": false, "kinetic_energy": "S 79%"}, {"frequency_cm-1": 271, "symmetry": "A2u (∥ c)", "relative_intensity": 38, "raman_active": false, "kinetic_energy": "S 97%", "motion": "stretches Hf–S"}, {"frequency_cm-1": 370, "symmetry": "Eu (⊥ c)", "relative_intensity": 100, "raman_active": false, "kinetic_energy": "S 95%", "motion": "stretches Hf–S"}], "all_absorbing_lines_cm-1": [64, 90, 110, 131, 159, 271, 370], "their_relative_intensities": [6, 62, 0, 62, 48, 38, 100]}, "structure": {"cell": {"a": 4.925, "c": 15.732}, "sites": [["Ba", "4e", 0, 0, 0.3579], ["Hf", "2a", 0, 0, 0], ["S", "4c", 0, 0.5, 0], ["S", "4e", 0, 0, 0.1625]], "relaxed_in": "r²SCAN+rVV10", "starting_structure": "a calculated one from the Materials Project"}, "ground_state": {"method": "r²SCAN+rVV10", "program": "dft", "energy_above_hull_meV_per_atom": 1, "magnetic_order": "none"}, "notes_on_the_results": {"notes": ["The Born charges, as means over directions and each element's atoms, are 2.71 for Ba, 6.57 for Hf and −3.00 for S."]}, "run_times": {"this_property": ["r²SCAN+rVV10 finite-difference Γ-point phonons with their ground state (7 atoms, 147 k-points): 66 s on 16 vCPUs (AMD EPYC).", "r²SCAN DFPT permittivity and Born charges with their ground state (7 atoms, 147 k-points, 1,872-point k-mesh for the field's response in a reduced basis): 7.3 min on 16 vCPUs (Intel Xeon).", "Together these used 2.2 vCPU-hours."]}}